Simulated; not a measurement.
{"formula": "Ni5Zn2GaB2", "space_group": "P4/mbm", "property": "Bader charges", "method": {"name": "r²SCAN, with Bader's analysis of the density", "program": "our DFT code", "known_error": "In our tests on over 100 crystals, our DFT code's and VASP's mean charges of an element differed by 0.01 e in the median, and by about 0.3 e at most, in perchlorates, where our DFT code's match a calculation with all the electrons."}, "notes": ["Sites are numbered by element in the order of the structure's list, and are given only where an element's atoms differ by 0.05 e or more.", "A Bader charge is not an oxidation state: in a salt it's usually smaller, and in an alloy it also counts how the atoms share the space.", "Our own script averages the atoms' charges, and gives any maximum of the density on a bond between two like atoms of a non-metal or metalloid to those atoms.", "Electrons between the atoms, as in an electride, count as an atom's unless the density has a maximum there."], "structure": {"cell": {"a": 8.628, "c": 2.8}, "sites": [["Ni", "2c", 0, 0.5, 0.5], ["Ni", "8j", 0.0679, 0.2209, 0.5], ["Zn", "4g", 0.1781, 0.6781, 0], ["Ga", "2a", 0, 0, 0], ["B", "4g", 0.3766, 0.8766, 0]], "relaxed_in": "r²SCAN", "starting_structure": "a calculated one from the Alexandria database"}, "values": {"mean_charges_e": {"Ni": -0.15, "Zn": 0.54, "Ga": 0.19, "B": -0.26}, "charges_of_unlike_sites_e": {"Ni1": -0.07, "Ni2": -0.17}, "mean_basin_volumes_Å3": {"Ni": 11.1, "Zn": 10.9, "Ga": 12.3, "B": 7.4}}, "ground_state": {"method": "r²SCAN", "program": "our DFT code", "energy_above_hull_meV_per_atom": 50, "magnetic_order": "none"}, "run_times": {"this_property": ["Our DFT code, r²SCAN single point with Bader charges (20 atoms, 384 k-points): 1.8 min on 4 vCPUs (Intel Xeon)."]}}